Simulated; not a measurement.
{"formula": "In2Se2S", "space_group": "C2/m", "property": "point defect", "of": {"defect": "interstitial H"}, "method": {"name": "DD-RSH-CAM supercell at one k-point, with the atoms held where r²SCAN+rVV10 left them after a search in PBEsol, and corrected for its size", "program": "VASP 6.6.1, with our DFT code for the band gap and the permittivities, and pydefect 0.10.1 for the correction", "known_error": "Hydrogen's levels were 0.13 eV from measured ones on average in eight semiconductors."}, "notes": ["Charges from +1 to −1 were calculated, in a supercell of 50 atoms whose images lie 10.4 Å apart. There, at one mean-value k-point, away from Γ, VASP relaxed ten defect structures with PBEsol, and then, with r²SCAN+rVV10, the best at each charge that the defect held. A relaxation stops, often at its first step in the second functional, once it is predicted to gain under 4 meV more in the first or 8 meV in the second, and that gain is counted. One that runs out of steps may have up to 50 meV left. The size correction (after Kumagai and Oba) uses a static permittivity of 8.2 to 15.2 by axis.", "VASP then ran DD-RSH-CAM on four of the defect's structures and on the perfect cell, with the atoms held. Those are the states that were stable in r²SCAN or might become so, and the hybrid hasn't tested any other charge. The valence-band top is the perfect cell's highest level, moved by r²SCAN's step from its k-point to the true top, and the gap of 2.4 eV is DD-RSH-CAM's by our DFT code. DD-RSH-CAM's share of exact exchange falls from 100% at short range to 14% at long range, which is the inverse of the crystal's electronic permittivity, and is half way between at 0.4 Å.", "Only its likeliest places were calculated, so a lower one may have been missed. Only the nearest neighbours are listed, so longer bonds may be left out.", "The remaining notes are on the crystal's structure and ground state.", "The gap in r²SCAN+rVV10 is typically 20 to 30% too narrow, by our tests."], "caution": "Some of these results are doubtful; see the notes after them.", "structure": {"cell": {"a": 20.118, "b": 3.967, "c": 6.797, "beta": 88.14}, "sites": [["In", "4i", 0.1189, 0, 0.4444], ["In", "4i", 0.3357, 0, -0.0011], ["Se", "4i", 0.1009, 0, 0.8141], ["Se", "4i", 0.4396, 0, 0.7226], ["S", "4i", 0.2209, 0, 0.2099]], "relaxed_in": "r²SCAN+rVV10", "starting_structure": "a calculated one from the Alexandria database"}, "values": {"host_band_gap_eV": 2.36, "stable_charges": [1, -1], "transition_levels": [{"charges": "+1/-1", "above_valence_band_eV": 2.1, "below_conduction_band_eV": 0.26}]}, "ground_state": {"method": "r²SCAN+rVV10", "program": "our DFT code", "energy_above_hull_meV_per_atom": 45, "magnetic_order": "none"}, "notes_on_the_results": {"notes": ["The perfect crystal gains by a distortion that a defect or a carrier set off in another calculation, so it is probably unstable at 0 K, and these numbers are for the undistorted form.", "As the Fermi level rises through the gap, the defect's charge goes from +1 to −1. (+1/−1) lies 2.10 eV above the valence-band top and 0.26 eV below the conduction-band bottom. It takes more than one electron at once (negative U), and there the charge 0 lies 0.25 eV higher by a hydrogen-like estimate.", "Counting from the valence-band top, the study from r²SCAN+rVV10's energies, in HSE06's gap of 2.0 eV, has (+1/−1) at 1.69 eV. That puts (+1/−1) 0.30 eV below HSE06's conduction-band bottom.", "At a charge of +1, it has 1 S at 1.38 Å. At a charge of −1, it has 2 In at 2.00 Å.", "The remaining notes are on the crystal's structure and ground state.", "The crystal's relaxation moved far from the starting structure."]}, "run_times": {"this_property": ["Our DFT code, r²SCAN DFPT permittivity and Born charges with their ground state (10 atoms, 60 k-points, further k-points of its own for the field's response): 71 s on 16 vCPUs (AMD EPYC).", "Our DFT code, RPA@r²SCAN dielectric matrix at one q-point with its ground state (10 atoms, 4 k-points, 1,131 empty bands, 150 eV screening cutoff): 42 s on 16 vCPUs (Intel Xeon).", "Our DFT code, DD-RSH-CAM single point (10 atoms, 36 k-points): 56 s on 16 vCPUs (Intel Xeon).", "Our DFT code, DD-RSH-CAM's screened stand-in single point with band energies (10 atoms, 36 k-points, bands at 6 k-points): 2.2 min on 16 vCPUs (Intel Xeon).", "Our DFT code, r²SCAN single point, 2 runs (10 atoms): 8 s (36 k-points) and 16 s (144 k-points) on 4 vCPUs (AMD EPYC).", "Our DFT code, r²SCAN single point with band energies (10 atoms, 36 k-points, bands at 99 k-points): 9 s on 16 vCPUs (AMD EPYC).", "Our DFT code, r²SCAN single point with band energies, 2 runs (10 atoms, 36 k-points): 8 s (bands at 15 k-points) and 17 s (bands at 59 k-points) on 4 vCPUs (AMD EPYC).", "Our DFT code, HSE06 single point with band energies (10 atoms, 36 k-points, bands at 6 k-points): 94 s on 16 vCPUs (Intel Xeon).", "Our DFT code, r²SCAN single point with band energies (10 atoms, 100 k-points, bands at 4 k-points): 13 s on 4 vCPUs (Intel Xeon).", "Our DFT code, r²SCAN DFPT Γ-point phonons, permittivity and Born charges with their ground state (10 atoms, 60 k-points, 240-point k-mesh for the density and further k-points of its own for the field's response): 96 s on 16 vCPUs (Intel Xeon).", "pydefect, finite-size charge corrections, 19 runs: 1 to 4 s each on 4 vCPUs, summing to 45 s.", "Its runs, timed or not, include those on the perfect crystal, and the semilocal search for the defect's structures."]}}